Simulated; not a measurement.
{"formula": "GdOs2", "space_group": "P6_3/mmc", "property": "optical response and colour of a metal", "method": {"name": "r²SCAN", "program": "dft", "known_error": "In our tests on 21 metals, its reflectance near 633 nm missed the measured one by 4 percentage points in the median, but by 19 to 28 in copper, TiN and AuAl₂, and in an earlier test by 38 in VN."}, "notes": ["The spectrum is that of independent particles, without local fields or spin–orbit coupling. The free electrons' damping isn't calculated, but taken as 0.1 eV. The transitions between bands are smeared by 0.1 eV, and their lifetimes, which would smooth peaks and dips, are left out.", "A reflectance is a flat surface's at normal incidence, and the colour is that of its mirror reflection in daylight. They and ε are means over polarisations. The film is free-standing and has that mean ε, and the sunlight is AM1.5G. The sphere is far smaller than the wavelength, and a value for a range is a mean over photon energy.", "These are the figures of the magnetic order that is given, and can change much with that order. The plasma energy and colour can be far off if the moments are false. r²SCAN misplaces the f levels of Gd, so the transitions from or to them are unreliable.", "The lowest plasmon is taken as the first energy at which ε₁ rises through zero with an ε₂ under 2, or under 5 if that zero is sharp. The strongest peak of energy loss can lie far higher. Over 8 eV ε₁ often grazes zero, so the plasmon can be many eV wide, and another zero could have counted. Its energy hasn't been tested against measurement.", "The remaining notes are on the crystal's structure and ground state.", "r²SCAN can choose the wrong magnetic order in a metal."], "caution": "The crystal's structure or ground state is in some doubt; see the notes after the results.", "structure": {"cell": {"a": 5.289, "c": 8.96}, "sites": [["Gd", "4f", "1/3", "2/3", 0.0658], ["Os", "2a", 0, 0, 0], ["Os", "6h", 0.8295, 0.659, 0.25]], "relaxed_in": "r²SCAN", "starting_structure": "a measured one from the Crystallography Open Database"}, "values": {"unscreened_plasma_energy_of_free_electrons_eV": 4.0, "least_unscreened_plasma_energy_over_polarisations_eV": 3.78, "polarisation_of_plasmon_and_onset": "along c", "lowest_plasmon_eV": 15.38, "interband_onset_eV": null, "reflectance_percent": {"450 nm": 57, "550 nm": 60, "633 nm": 64, "650 nm": 64}, "permittivity_at_633_nm": {"ε1": -4.1, "ε2": 34}, "interband_ε2": {"0.5 eV": 68, "0.75 eV": 58, "1 eV": 42, "1.25 eV": 41, "1.5 eV": 39, "2 eV": 33, "3 eV": 19, "5 eV": 10}, "plasmonic_quality_−ε1/ε2_at_633_nm": 0.12, "colour_CIELAB": {"L*": 82, "a*": 2, "b*": 3, "C*": 4}, "sunlight_absorbed_by_an_opaque_piece_percent": 37, "daylight_through_a_10_nm_film_percent": 16, "width_of_hyperbolic_range_eV": 0.0, "absorption_of_a_small_sphere_in_water_um2_per_um3": {"400 to 700 nm": 11, "700 to 1350 nm": 3.5}, "mean_interband_ε2_from_800_to_2500_nm": 47}, "ground_state": {"method": "r²SCAN", "program": "dft", "energy_above_hull_meV_per_atom": 0, "magnetic_order": "ferromagnetic"}, "notes_on_the_results": {"notes": ["The free electrons' plasma energy is 4.00 eV (3.8 across c and 4.4 along c). The plasmon is given for light polarised along c, where the crystal conducts best. That polarisation's ε₁ first rises through zero at 0.97 eV, but with an ε₂ of 39 that is too damped to count as a plasmon. The lowest zero that is sharp, or has little loss, is the plasmon at 15.38 eV.", "For light polarised along c, the ε₂ of the transitions between bands is already over 1 at 0.3 eV, the lowest energy that is looked at, so no onset is given. A clear window, in which it stays under 1 just above the plasmon, is looked for only where the plasmon lies under 5 eV.", "At 633 nm, depending on the polarisation, it reflects 65% across c and 62% along c, a contrast of 2 points by the unrounded values.", "The absorption of a small sphere of it in water has no strong, clear peak between 0.5 and 5 eV, but rises to 51 μm² per μm³ by 5 eV. The sphere's plasmon needs ε₁ near −3.5 and a small ε₂.", "From 1.34 eV to 1.65 eV, ε₁ is negative for one polarisation and positive for another, and that is the widest of several such stretches. But to count as hyperbolic it has to be larger in size than ε₂ in both, and no such range is 0.05 eV wide. Within that stretch it comes nearest at 1.52 eV, where ε is 5.9 + 41i across c and −2.0 + 34i along c.", "The remaining notes are on the crystal's structure and ground state.", "Learned potentials relaxed some other structures of this formula and put them higher, and DFT didn't calculate them, so one may still be lower."]}, "run_times": {"this_property": ["r²SCAN single point with independent-particle optics (12 atoms, 600 k-points, 152 empty bands, spin-polarised): 46 min on 16 vCPUs (AMD EPYC)."]}}